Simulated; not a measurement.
{"material": "amorphous Si₆₃Ca₃₇ oxynitride with 48% N", "nominal_atomic_percent": {"Ca": 15.99, "N": 27.26, "O": 29.53, "Si": 27.22}, "how_its_cells_were_made": "The learned potential PET-MAD-S 1.6 cooled 6 melts of about 100 atoms (starting temperature 4000 to 4300 K) at 88 to 94 K/ps, with its pressure corrected to DFT's, to 45% of their starting temperature, and then to 300 K in a few ps. VASP, in r²SCAN+rVV10 without spin, then relaxed each glass's atoms and volume at 0 K. Springs kept the hot anions from pairing. So fast a quench leaves more disorder than a real glass has, and the composition may really crystallise or unmix.", "cell": "Number 5 of 6. One cell's values scatter about the glass's.", "atoms_in_the_cell": {"Ca": 16, "N": 26, "O": 29, "Si": 26}, "structure": {"method": "A learned potential's quench, last relaxed in r²SCAN+rVV10 by our DFT code.", "cubic_cell_side_angstrom": 10.873, "positions_angstrom": {"Ca": [[0.46, 9.2, 2.58], [6.37, 10.19, 7.64], [6.77, 6.86, 10.07], [3.93, 1.98, 9.17], [6.65, 4.71, 1.82], [1.14, 3.39, 0.54], [5.47, 10.47, 10.86], [8.3, 10.12, 4.44], [0.31, 7.06, 9.16], [7.15, 2.26, 10.17], [10.47, 3.56, 6.43], [3.64, 1.76, 5.9], [5.04, 4.72, 5.65], [9.39, 2.09, 2.57], [3.59, 7.23, 2.07], [3.22, 7.5, 5.77]], "N": [[3.38, 4.24, 1.54], [1.11, 7.2, 4.73], [4.73, 0.39, 4.01], [9.58, 9.94, 10.67], [10.57, 9.7, 4.88], [10.62, 5.52, 0.16], [8.9, 9.84, 7.96], [3.59, 1.34, 0.71], [0.49, 1.34, 9.58], [2.51, 6.01, 7.88], [1.68, 9.39, 6.41], [10.8, 0.89, 6.91], [4.3, 6.31, 10.2], [1.54, 3.09, 7.47], [7.9, 0.85, 6.36], [7.78, 8.21, 6.18], [1.09, 5.17, 2.76], [0.99, 9.35, 9.12], [7.5, 1.39, 3.76], [5.76, 2.59, 5.22], [8.83, 7.52, 8.97], [2.68, 3.97, 9.78], [3.64, 8.6, 8.4], [1.25, 1.75, 2.25], [9.51, 2.85, 0.28], [2.64, 0.5, 7.9]], "O": [[1.2, 10.55, 0.66], [6.71, 8.22, 3.87], [9.51, 10.65, 2.39], [5.38, 6.93, 5.98], [1.49, 7.42, 1.15], [5.14, 3.56, 0.02], [1.71, 0.89, 4.87], [10.23, 6.92, 2.64], [9.89, 3.92, 8.97], [7.76, 8.94, 1.58], [8.85, 1.55, 8.73], [7.24, 5.78, 4.68], [5.17, 9.3, 1.99], [10.75, 2.71, 4.37], [7.43, 0.57, 0.77], [2.56, 3.24, 4.1], [8.43, 4.22, 2.93], [8.3, 3.53, 5.57], [7.81, 4.9, 10.66], [10.41, 7.65, 6.88], [9.91, 5.39, 4.85], [2.74, 10.23, 2.44], [5.79, 0.9, 9.11], [6.96, 9.18, 9.79], [6.08, 6.88, 1.61], [3.81, 8.53, 3.95], [3.69, 5.59, 3.86], [4.06, 3.72, 7.42], [5.44, 2.64, 2.42]], "Si": [[9.38, 4.49, 10.56], [8.59, 9.14, 9.5], [2.68, 4.59, 3.12], [2.24, 0.63, 1.5], [4.28, 2.75, 1.28], [0.44, 8.38, 5.7], [3.48, 7.0, 8.85], [6.77, 7.29, 5.27], [5.81, 1.63, 3.75], [9.16, 0.55, 7.41], [8.93, 8.18, 7.37], [0.73, 10.74, 5.74], [8.46, 4.72, 4.43], [3.82, 4.75, 10.69], [9.98, 2.33, 9.62], [0.16, 6.15, 3.9], [8.56, 10.35, 1.14], [2.28, 9.67, 8.06], [2.63, 4.26, 8.08], [4.14, 9.93, 3.27], [6.47, 8.28, 2.27], [0.33, 10.47, 10.15], [0.41, 6.26, 1.49], [1.24, 1.49, 7.97], [7.41, 2.09, 5.34], [1.28, 2.14, 3.86]]}}, "density": {"method": "The volume that VASP's r²SCAN+rVV10 gave after the learned potential's quench.", "known_error": "It was 4% from the measured density (root mean square) in 45 oxide glasses and dense films.", "g_per_cm3": 2.84}, "thermal_conductivity": {"method": "Calculated by the harmonic theory of Allen and Feldman, in r²SCAN+rVV10 without spin, by our plane-wave PAW DFT code. That relaxed the cell's atoms again at its volume, to 0.003 eV/Å, and found its force constants by perturbation theory, at 500 eV and Γ. They were interpolated to 4×4×4 wavevectors, with the long-ranged forces of the Born charges. A mode's diffusivity sums its couplings to the others by the heat flux, and we gave that sum's delta function a Gaussian's standard deviation of 1.4 meV, which is four spacings of the lower half of the modes. The modes have Bose–Einstein statistics, and the structure is frozen at every temperature. Anharmonicity, the long free paths of sound waves, any electrons' heat and a film's interfaces are left out.", "known_error": "It usually reads low, and it failed its check on films. For about 55 bulk oxide glasses at room temperature, it gave a median 0.8 of the measured value, and 0.65 to 1.1 for eight in ten. About a quarter of those were measured as diffusivities, which we multiplied by our own heat capacities. For 19 oxide and nitride films the median was 0.8 too, but that range was 0.5 to 1.6, and it predicted the changes between one laboratory's films no better than assuming none. In–Zn and In–Ga–Zn oxides read 0.45 to 0.75, and no oxide of Hf or Zr could be checked. Other temperatures are nearly unchecked, and the cold values can be much lower still, as Si₃N₄'s was at 100 K.", "at_300_k_w_per_m_k": 0.891, "along_x_y_and_z_at_300_k_w_per_m_k": [0.79, 0.985, 0.897], "by_temperature_w_per_m_k": {"100 K": 0.434, "150 K": 0.618, "200 K": 0.741, "250 K": 0.828, "300 K": 0.891, "400 K": 0.973, "500 K": 1.02, "600 K": 1.05}}, "dielectric_response": {"method": "Perturbation theory in r²SCAN+rVV10 by our DFT code, on a shifted 2×2×2 mesh, with the ions' part from the harmonic modes at Γ. One soft mode can dominate that part in a cell.", "known_error": "These weren't themselves checked against measurements. In 356 oxide cells both constants were a median 2% above those of a method in VASP, whose static constant erred by about 25% against measured oxides. That one was 1.6 to 1.8 times too high for five of nine films with much La or Zr, and only 0.4 to 0.6 of the four highest measured constants, those of Nb₂O₅, SrTa₂O₆, LaLuO₃ and a bismuth borate.", "electronic_dielectric_constant": 3.27, "static_dielectric_constant": 8.74, "mean_born_charges_e": {"Ca": 2.38, "N": -2.26, "O": -1.96, "Si": 2.99}}, "run_times": ["r²SCAN+rVV10 relaxation, perturbation theory with a field and Allen–Feldman sums in our DFT code (97 atoms): 337 s on 16 vCPUs (AMD EPYC)."]}